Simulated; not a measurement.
{"formula": "Mn2NiPtN", "space_group": "P4/mmm", "property": "optical response and colour of a metal", "method": {"name": "r²SCAN", "program": "dft", "known_error": "In our tests on 21 metals, its reflectance near 633 nm missed the measured one by 4 percentage points in the median, but by 19 to 28 in copper, TiN and AuAl₂, and in an earlier test by 38 in VN."}, "notes": ["The spectrum is that of independent particles, without local fields or spin–orbit coupling. The free electrons' damping isn't calculated, but taken as 0.1 eV. The transitions between bands are smeared by 0.1 eV, and their lifetimes, which would smooth peaks and dips, are left out.", "A reflectance is a flat surface's at normal incidence, and the colour is that of its mirror reflection in daylight. They and ε are means over polarisations. The film is free-standing and has that mean ε, and the sunlight is AM1.5G. The sphere is far smaller than the wavelength, and a value for a range is a mean over photon energy.", "These are the figures of the magnetic order that is given, and can change much with that order. The plasma energy and colour can be far off if the moments are false.", "The lowest plasmon is taken as the first energy at which ε₁ rises through zero with an ε₂ under 2, or under 5 if that zero is sharp. The strongest peak of energy loss can lie far higher. Over 8 eV ε₁ often grazes zero, so the plasmon can be many eV wide, and another zero could have counted. Its energy hasn't been tested against measurement.", "The remaining notes are on the crystal's structure and ground state.", "r²SCAN can give a metal moments that are too large, or that the real one lacks, and can choose the wrong order.", "r²SCAN's large moments on Mn made several metals' volumes over 5% too large in our tests."], "structure": {"cell": {"a": 3.952, "c": 3.787}, "sites": [["Mn", "2e", 0, 0.5, 0.5], ["Ni", "1a", 0, 0, 0], ["Pt", "1c", 0.5, 0.5, 0], ["N", "1b", 0, 0, 0.5]], "relaxed_in": "r²SCAN", "starting_structure": "a calculated one from the Alexandria database"}, "values": {"unscreened_plasma_energy_of_free_electrons_eV": 4.03, "least_unscreened_plasma_energy_over_polarisations_eV": 3.33, "polarisation_of_plasmon_and_onset": "along c", "lowest_plasmon_eV": 9.45, "interband_onset_eV": null, "reflectance_percent": {"450 nm": 51, "550 nm": 52, "633 nm": 52, "650 nm": 52}, "permittivity_at_633_nm": {"ε1": 3.1, "ε2": 21}, "interband_ε2": {"0.5 eV": 26, "0.75 eV": 26, "1 eV": 26, "1.25 eV": 31, "1.5 eV": 28, "2 eV": 20, "3 eV": 15, "5 eV": 7.8}, "colour_CIELAB": {"L*": 77, "a*": -1, "b*": 1, "C*": 1}, "sunlight_absorbed_by_an_opaque_piece_percent": 45, "daylight_through_a_10_nm_film_percent": 22, "width_of_hyperbolic_range_eV": 0.0, "absorption_of_a_small_sphere_in_water_um2_per_um3": {"400 to 700 nm": 14, "700 to 1350 nm": 4.8}, "mean_interband_ε2_from_800_to_2500_nm": 28}, "ground_state": {"method": "r²SCAN", "program": "dft", "energy_above_hull_meV_per_atom": 0, "magnetic_order": "antiferromagnetic"}, "notes_on_the_results": {"notes": ["The free electrons' plasma energy is 4.03 eV (3.3 across c and 5.2 along c). The plasmon is given for light polarised along c, where the crystal conducts best. That polarisation's ε₁ first rises through zero at 1.47 eV, but with an ε₂ of 19 that is too damped to count as a plasmon. The lowest zero that is sharp, or has little loss, is the plasmon at 9.45 eV.", "Up to 8 eV, the mean ε₂ of the transitions between bands has local peaks of 30 at 0.6 eV and 31 at 1.3 eV. For light polarised along c, the ε₂ of the transitions between bands is already over 1 at 0.3 eV, the lowest energy that is looked at, so no onset is given. A clear window, in which it stays under 1 just above the plasmon, is looked for only where the plasmon lies under 5 eV.", "The absorption of a small sphere of it in water has no strong, clear peak between 0.5 and 5 eV, but rises to 67 μm² per μm³ by 5 eV. The sphere's plasmon needs ε₁ near −3.5 and a small ε₂.", "From 0.54 eV to 1.46 eV, ε₁ is negative for one polarisation and positive for another, and that is the widest of several such stretches. But to count as hyperbolic it has to be larger in size than ε₂ in both, and no such range is 0.05 eV wide. Within that stretch it comes nearest at 0.80 eV, where ε is 12 + 23i across c and −21 + 38i along c."]}, "run_times": {"this_property": ["r²SCAN single point with independent-particle optics (10 atoms, 810 k-points, 405-point k-mesh for the optics, 151 bands, k·p interpolation between the k-points, spin-polarised): 56 s on 16 vCPUs (AMD EPYC)."]}}